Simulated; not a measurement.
{"formula": "KNO", "space_group": "C2/m", "property": "spin–orbit splittings at the band edges", "method": {"name": "r²SCAN with spin–orbit coupling", "program": "dft", "known_error": "In our tests on 11 semiconductors with no atom heavier than tellurium, r²SCAN's split-off energies were typically 5% under the measured ones (in Carrier and Wei, arXiv:cond-mat/0403409), while its gaps are usually too narrow, and its spin splittings have had only one test against measurement (Sakano et al., arXiv:1205.3005)."}, "notes": ["The bands, and so the gap, were made self-consistent with spin–orbit coupling, with no atom moved.", "The crystal has an inversion, which with time reversal keeps every level twofold, so no band's spins are split.", "Coordinates of k are in the reciprocal axes of the conventional cell.", "The remaining notes are on the crystal's structure and ground state.", "The gap in r²SCAN is typically 20 to 30% too narrow, by our tests."], "structure": {"cell": {"a": 12.292, "b": 3.648, "c": 4.308, "beta": 104.1}, "sites": [["K", "4i", 0.1401, 0, 0.1716], ["N", "4i", 0.4708, 0, 0.3565], ["O", "4i", 0.3595, 0, 0.3351]], "relaxed_in": "r²SCAN", "starting_structure": "a calculated one from the Alexandria database"}, "values": {"r²SCAN_gap_without_the_coupling_eV": 2.8, "r²SCAN_gap_with_the_coupling_eV": 2.8, "valence_top_at": "near k = (0.96, 0.46, −0.5)", "conduction_bottom_at": "near k = (0.96, 0.46, −0.5)", "valence_spin_splitting_meV": 0, "valence_spin_splitting_coefficient_α_eV_Å": 0, "conduction_spin_splitting_meV": 0, "conduction_spin_splitting_coefficient_α_eV_Å": 0}, "ground_state": {"method": "r²SCAN", "program": "dft", "energy_above_hull_meV_per_atom": 22, "magnetic_order": "none"}, "notes_on_the_results": {"notes": ["Without the coupling, neither edge is a threefold level that lies clear of the other bands, so no split-off energy is given.", "The remaining notes are on the crystal's structure and ground state.", "The crystal lies 22 meV per atom above another structure of this formula, one built by analogy with a form of NaNO, in space group P2_1/c."]}, "run_times": {"this_property": ["r²SCAN+SOC single point with band energies (6 atoms, 120 k-points, with a search for the band edges over many further k-points): 4 s on 16 vCPUs (AMD EPYC)."]}}